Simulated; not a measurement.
{"formula": "PdSn4As2", "space_group": "C2/m", "property": "Mössbauer parameters", "of": {"nucleus": "119Sn"}, "method": {"name": "r²SCAN+rVV10", "program": "dft", "known_error": "In our tests its isomer shifts missed 27 measured ones by 0.12 mm/s on average, and its splittings were typically a quarter off, and too large for tin(II)."}, "notes": ["The parameters are for atoms at rest. Velocities are for the γ ray of 23.87 keV. The splitting has the sign of eQVzz, for the excited level's tabulated quadrupole moment Q of −132 mb (Stone, IAEA, INDC(NDS)-0833, 2021). A site's number counts its element's sites in the structure's order.", "The isomer shift is against CaSnO₃ or SnO₂, from the density at the nucleus by a straight line that is fitted to the measured shifts of 27 sites. How well it ranks similar crystals hasn't been tested.", "Spin–orbit coupling is left out, which can move the gradients at and beside Sn. In our tests it moved some heavy elements' by next to nothing, and Bi's in Bi₂Se₃ by over half."], "values": {"sites": {"Sn1": {"isomer_shift_mm_per_s": 2.18, "quadrupole_splitting_mm_per_s": 1.44, "Vzz_1e21_V_per_m2": -17.4, "asymmetry": 0.14, "Vzz_axis": "towards a neighbouring Pd"}, "Sn2": {"isomer_shift_mm_per_s": 2.55, "quadrupole_splitting_mm_per_s": -1.25, "Vzz_1e21_V_per_m2": 14.7, "asymmetry": 0.39, "Vzz_axis": "at 24° to its shortest bond (to As)"}}, "mean_isomer_shift_mm_per_s": 2.36}, "structure": {"cell": {"a": 12.456, "b": 3.957, "c": 7.568, "beta": 109.31}, "sites": [["Pd", "2a", 0, 0, 0], ["Sn", "4i", 0.1225, 0, 0.3535], ["Sn", "4i", 0.3574, 0, 0.0482], ["As", "4i", 0.3493, 0, 0.4022]], "relaxed_in": "r²SCAN+rVV10", "starting_structure": "a calculated one from the Alexandria database"}, "ground_state": {"method": "r²SCAN+rVV10", "program": "dft", "energy_above_hull_meV_per_atom": 70, "magnetic_order": "none"}, "notes_on_the_results": {"notes": ["By Löwdin's projections, Sn1's valence shell holds 1.48 s and 2.28 p electrons, of which the p orbital along the axis of Vzz holds 0.90 electrons, and the two across it 0.69 each on average; Sn2's valence shell holds 1.62 s and 2.32 p electrons, of which the p orbital along the axis of Vzz holds 0.65 electrons, and the two across it 0.84 each on average. These counts move charge from anions to cations, so they compare only between sites with like neighbours, and to about 0.03 electron. In our tests such counts followed large changes of a gradient, but not always those of about 10%. In a few test crystals an s electron was worth about +3.6 mm/s of shift, and a p electron −0.4.", "The remaining notes are on the crystal's structure and ground state.", "The crystal's relaxation began in space group P-1 with 7 atoms in the primitive cell, and ended within 0.03 Å of the higher symmetry of space group C2/m."]}, "run_times": {"this_property": ["r²SCAN+rVV10 single point with electric field gradients, 2 runs (7 atoms): 54 s (1,120 k-points) and 77 s (2,574 k-points) on 16 vCPUs (Intel Xeon).", "r²SCAN+rVV10 single point (7 atoms, 528 k-points): 16 s on 16 vCPUs (AMD EPYC).", "Together these used 39 vCPU-minutes."]}}